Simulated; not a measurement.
{"formula": "Ba2InSi", "space_group": "Amm2", "property": "orbital make-up of the electronic states", "method": {"name": "r²SCAN, with Löwdin's projections of the states", "program": "our DFT code", "known_error": "In our tests on 61 crystals, our DFT code and VASP agreed within 0.05 eV on a centre and 1 point on a share nine times in ten, but another choice of orbitals often changes a share by 10 to 60% of itself, and typically moves a centre by 0.1 eV, or by 0.3 for an early metal's d and 0.7 for a metal's p."}, "notes": ["Our DFT code projects the states on free atoms' orbitals, made orthogonal by Löwdin's method, and our own script averages over energy, so counts and shares are approximate.", "A shell's centre is the mean energy of the middle 80% of its filled states, over all its element's atoms, and its marks are the means around their 10% and 90% points. Its count includes its share of the bonds, so a formally empty shell has one too.", "Energies are from the Fermi level, and states are counted down to −17 eV. A shell may have gaps between its marks, so its centre is a mean and needn't be a level. Weight in a distant band can pull a mark far out, and the centre too.", "Densities of states are of both spins, and are converged to about 5%, except beside narrow peaks and in dips. Those at the Fermi level are averaged over about 0.1 eV, so beside a steep edge they take in its tail.", "The rest of the states lies in shells that aren't named, such as most elements' outer s, or in no orbital, as between the atoms. Most metals' empty p shells aren't projected on, so their neighbours' counts and shares take in part of that weight.", "The empty d shell of Ba is projected on for the shares, and not for the counts.", "The d shell of Ba is wide enough to take in part of the neighbours' states, so its weight at the Fermi level can be too high.", "These states are calculated without spin–orbit coupling, which would split Ba 5p and In 5p."], "values": {"filled_shells": {"Ba 5p": {"electrons_per_atom": 6.0, "centre_eV": -14.05, "lower_mark_eV": -14.5, "upper_mark_eV": -13.6}, "In 5s": {"electrons_per_atom": 1.4, "centre_eV": -5.06, "lower_mark_eV": -7.0, "upper_mark_eV": -2.5}, "In 5p": {"electrons_per_atom": 2.8, "centre_eV": -1.38, "lower_mark_eV": -6.8, "upper_mark_eV": -0.3}, "Si 3p": {"electrons_per_atom": 3.6, "centre_eV": -1.69, "lower_mark_eV": -5.3, "upper_mark_eV": -0.4}}, "states_at_the_fermi_level_per_eV_per_atom": 0.52, "mean_states_per_eV_per_atom_in_ranges_from_the_fermi_level": {"−1.5 to 0 eV": 0.72, "−0.3 to 0 eV": 0.54, "0 to 0.3 eV": 0.58, "0 to 1.5 eV": 0.67}, "shares_at_the_fermi_level_percent": {"Ba 5d": 50, "In 5p": 31, "Si 3p": 12, "In 5s": 1, "the rest": 6}, "states_at_the_fermi_level_per_eV_per_atom_of_its_element": {"Ba 5d": 0.52, "In 5s": 0.016, "In 5p": 0.65, "Si 3p": 0.25}}, "structure": {"cell": {"a": 7.649, "b": 5.102, "c": 15.13}, "sites": [["Ba", "2a", 0, 0, 0], ["Ba", "2a", 0, 0, 0.2624], ["Ba", "2b", 0.5, 0, 0.1151], ["Ba", "2b", 0.5, 0, 0.8226], ["In", "4c", 0.3116, 0, 0.4659], ["Si", "4c", 0.162, 0, 0.634]], "relaxed_in": "r²SCAN", "starting_structure": "a calculated one from the Alexandria database"}, "ground_state": {"method": "r²SCAN", "program": "our DFT code", "energy_above_hull_meV_per_atom": 59, "magnetic_order": "none"}, "notes_on_the_results": {"notes": ["Within 1.5 eV of the Fermi level the density of states, per eV and atom and averaged over about 0.1 eV, is highest (1.48) at −0.45 eV. It stays above half of that from −0.83 to −0.28 eV. Within 1.5 eV of the Fermi level it is lowest (0.26) at −1.35 eV."]}, "run_times": {"this_property": ["Our DFT code, r²SCAN single point with density of states, 2 runs (8 atoms, 320 k-points, 1,764-point k-mesh for the density of states): 1.8 to 2.4 min each on 16 vCPUs (Intel Xeon).", "Of these, the runs added for the analysis of the shells (methods run: r²SCAN) used 29 vCPU-minutes.", "Of these, the runs added for the analysis of the Fermi level (methods run: r²SCAN) used 38 vCPU-minutes.", "A calculation may also rest on runs that weren't added for it."]}}